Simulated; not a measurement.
{"formula": "GdSbSe", "space_group": "P4/nmm", "property": "Mössbauer parameters", "of": {"nucleus": "121Sb"}, "method": {"name": "r²SCAN+rVV10", "program": "dft", "known_error": "In our tests its isomer shifts missed 16 measured ones by 0.5 mm/s on average, and its quadrupole couplings missed 83 measured ones of various elements, three of them Sb's, by 10% in the median."}, "notes": ["The parameters are for atoms at rest. Velocities are for the γ ray of 37.13 keV. The coupling is eQVzz, for the ground level's tabulated quadrupole moment Q of −543 mb (Stone, IAEA, INDC(NDS)-0833, 2021).", "The hyperfine field rests on the calculated magnetic order, leaves out its orbital and dipolar parts, and isn't given as a value. At Sb in Pd₂MnSb it was 15% too large (Phys. Rev. C 13, OSTI 7362589).", "The isomer shift is against InSb, from the density at the nucleus by a straight line that is fitted to the measured shifts of 16 sites. In our tests that line put InSb itself at +0.47 mm/s, and not at zero. How well it ranks similar crystals hasn't been tested.", "Spin–orbit coupling is left out, which can move the gradients at and beside Gd and Sb. In our tests it moved some heavy elements' by next to nothing, and Bi's in Bi₂Se₃ by over half.", "The gradients are those of the magnetic state, whose order, uneven filling of the orbitals or slight distortion can give a site a gradient or an asymmetry that the structure's symmetry forbids."], "caution": "The crystal's structure or ground state is in some doubt; see the notes after the results.", "values": {"sites": {"Sb": {"isomer_shift_mm_per_s": -1.02, "quadrupole_coupling_mm_per_s": 17.67, "Vzz_1e21_V_per_m2": -40.3, "asymmetry": 0, "Vzz_axis": "along c", "contact_hyperfine_field_T": null}}}, "structure": {"origin_choice": 2, "cell": {"a": 4.146, "c": 8.9}, "sites": [["Gd", "2c", 0.25, 0.25, 0.2966], ["Sb", "2a", 0.75, 0.25, 0], ["Se", "2c", 0.25, 0.25, 0.6268]], "relaxed_in": "r²SCAN+rVV10", "starting_structure": "a calculated one from the Alexandria database"}, "ground_state": {"method": "r²SCAN+rVV10", "program": "dft", "energy_above_hull_meV_per_atom": 0, "magnetic_order": "antiferromagnetic"}, "notes_on_the_results": {"notes": ["At Sb the calculation gives a contact hyperfine field of size 3.0 T.", "By Löwdin's projections, Sb's valence shell holds 1.64 s and 3.42 p electrons, of which the p orbital along the axis of Vzz holds 1.42 electrons, and the two across it 1.00 each on average. These counts move charge from anions to cations, so they compare only between sites with like neighbours, and to about 0.03 electron. In our tests such counts followed large changes of a gradient, but not always those of about 10%. In a few test crystals an s electron was worth about −19 mm/s of shift, and a p electron +1.", "The remaining notes are on the crystal's structure and ground state.", "r²SCAN+rVV10 can choose the wrong magnetic order in a metal."]}, "run_times": {"this_property": ["r²SCAN+rVV10 single point with electric field gradients (12 atoms, 192 k-points, spin-polarised): 38 s on 16 vCPUs (Intel Xeon).", "r²SCAN+rVV10 single point (12 atoms, 192 k-points, spin-polarised): 45 s on 16 vCPUs (Intel Xeon).", "Together these used 22 vCPU-minutes."]}}